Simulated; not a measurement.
{"property": "segregation of a dopant, solute or vacancy to a planar fault", "host": "Cu", "host_structure": "fcc", "fault": "intrinsic stacking fault on (1 1 1)", "guest": "Te on a site of Cu", "series": ["Guests on sites of Cu at the intrinsic stacking fault on (1 1 1) in fcc Cu"], "definition": "A segregation energy is that of the cell with the guest at a site, less that with it at the reference, 11.4 Å from the fault's middle. A negative one means that the fault binds the guest.", "method": "r²SCAN, with plane waves and PAW, in a fixed periodic cell of 132 sites, in which the faults lie 23 Å apart and the guest 8.8 Å from its images. The learned potential PET-MAD, which knows no charge, relaxed 15 starts, with the guest or its neighbours pushed off each site. r²SCAN relaxed every atom, from each ideal site, keeping each start's symmetry. The plane waves faded out smoothly about a cutoff of 450 eV, with Gaussian smearing of 0.2 eV, and energies are taken to zero width. It was relaxed on 4×4×1 k-points, and its energy is on 7×7×2. The DFT code's search for lower electronic states ran on each final structure, on the coarser mesh, and included magnetic ones. PBEsol and RPBE repeated the main sites as single points on r²SCAN's structures, at 360 and 360 eV. The structures were scaled by 0.997 for PBEsol and 1.027 for RPBE, which brings the pure host to that functional's own volume. There is no spin–orbit coupling, and no vibration or temperature. Neighbours are listed out to 3.08 Å, or to 1.22 times the nearest one's distance if that is more.", "known_errors": "No segregation energy has been checked directly. The changes that they imply in an intrinsic fault's energy missed their check against four measured alloys of Cu and Ag, with 5 to 10% of solute: all fell, as measured, but the median error was 75% (8 mJ/m²), and the three of Cu fell too far. Wider or longer cells, or denser k-meshes, moved the energies of ten substitutional solutes in nonmagnetic elemental metals by 0.005 eV (5%) on average, and at most by 0.02. Larger cells weren't tried in compounds. A search with three times the starts and no symmetry changed one of 13 cases drawn at random, none of them an interstitial, by over 0.01 eV. That was Ni in TiN, by 0.06, which can leave its site in several directions. A metal's expansion is an estimate, corrected by the finer mesh's stress and a guessed stiffness, and can differ by 0.05 Å from its relaxed structure's.", "segregation_energy_on_the_site_nearest_the_fault's_middle_eV": {"r2SCAN": -0.162, "PBEsol": -0.165, "RPBE": -0.122}, "agreement": "The methods agree on the sign. They span 0.043, or 29% of their mean size.", "sites": [{"height_ang": -1.04, "segregation_energy_eV": {"r2SCAN": -0.162, "PBEsol": -0.165, "RPBE": -0.122}, "r2SCAN": {"without_the_guest": {"stacking": "hexagonal", "neighbours_ang": "9 Cu at 2.529, 3 Cu at 2.535", "bader_charge_e": 0.0}, "neighbours_ang": "6 Cu at 2.619, 3 Cu at 2.646, 3 Cu at 2.651", "move_off_the_site_ang": 0.01, "bader_charge_e": -0.15, "segregation_on_the_coarser_mesh_eV": -0.146}}, {"height_ang": -3.1, "segregation_energy_eV": {"r2SCAN": -0.079, "PBEsol": -0.081, "RPBE": -0.058}, "r2SCAN": {"without_the_guest": {"stacking": "cubic", "neighbours_ang": "12 Cu at 2.528", "bader_charge_e": 0.0}, "neighbours_ang": "6 Cu at 2.618, 3 Cu at 2.644, 3 Cu at 2.651", "move_off_the_site_ang": 0.01, "bader_charge_e": -0.15, "segregation_on_the_coarser_mesh_eV": -0.077}}, {"height_ang": -5.17, "segregation_energy_eV": {"r2SCAN": -0.008}, "r2SCAN": {"without_the_guest": {"stacking": "cubic", "neighbours_ang": "12 Cu at 2.528", "bader_charge_e": 0.0}, "neighbours_ang": "6 Cu at 2.618, 6 Cu at 2.647", "move_off_the_site_ang": 0.0, "bader_charge_e": -0.15, "segregation_on_the_coarser_mesh_eV": -0.02}}, {"height_ang": -9.3, "segregation_energy_eV": {"r2SCAN": 0.001}, "r2SCAN": {"without_the_guest": {"stacking": "cubic", "neighbours_ang": "12 Cu at 2.528", "bader_charge_e": 0.0}, "neighbours_ang": "6 Cu at 2.618, 6 Cu at 2.648", "move_off_the_site_ang": 0.0, "bader_charge_e": -0.15, "segregation_on_the_coarser_mesh_eV": 0.001}}, {"height_ang": 11.36, "role": "the reference", "stands_at_eV": 0.0, "r2SCAN": {"without_the_guest": {"stacking": "cubic", "neighbours_ang": "12 Cu at 2.528", "bader_charge_e": 0.0}, "neighbours_ang": "6 Cu at 2.618, 6 Cu at 2.648", "move_off_the_site_ang": 0.0, "bader_charge_e": -0.15}}], "change_in_the_fault's_energy_for_each_percent_of_those_sites_mJ_per_m2": {"about": "It's an estimate for dilute guests spread at random, with no segregation. One part sums the energies on the 6 atomic planes of Cu nearest the fault, and is uncertain by about 0.9, from the reference alone. The other is from the fault's own stress, as each per cent changes the lattice by +0.391%, taken as alike along all axes.", "r2SCAN": -13.1, "its_parts": {"from_the_sites": -14.4, "from_the_lattice": 1.3}}, "relaxation_volume_at_the_reference_from_the_cell's_pressure_r2SCAN_ang3": 13.4, "clean_fault_r2SCAN": {"energy_mJ_per_m2": 50.4, "expansion_along_the_normal_ang": 0.01, "volume_for_each_site_ang3": 11.43}, "perfect_crystal_r2SCAN": {"space_group": "Fm-3m (225)", "unstrained_cell_to_which_the_indices_refer": {"a_ang": 3.576, "b_ang": 3.576, "c_ang": 3.576, "alpha": 90.0, "beta": 90.0, "gamma": 90.0}, "bulk_modulus_at_fixed_shape_and_sites_GPa": 162}, "structures_r2SCAN": {"about": "The atoms are those nearest the guest, in Å from it, with z along the fault's normal.", "cell_ang": [[7.585, -4.379, 0.0], [0.0, 8.759, 0.0], [0.0, 0.0, 22.719]], "at_a_height_of_-1.04_ang": ["Te 0.000 0.000 0.000", "Cu 1.316 2.264 -0.005", "Cu 2.619 0.007 -0.005", "Cu -1.303 -2.271 -0.005", "Cu 1.303 -2.271 -0.005", "Cu -2.619 0.007 -0.005", "Cu -1.316 2.264 -0.005", "Cu 1.312 0.757 2.169", "Cu 0.000 -1.514 2.169", "Cu -1.312 0.757 2.169", "Cu 1.311 0.757 -2.177", "Cu 0.000 -1.514 -2.177", "Cu -1.311 0.757 -2.177", "Cu -2.536 -1.464 -2.103", "Cu -2.537 -1.465 2.101", "Cu 2.536 -1.464 -2.103", "Cu 2.537 -1.465 2.101", "Cu 0.000 2.928 -2.103", "Cu 0.000 2.929 2.101", "Cu 0.000 0.000 4.180", "Cu -3.787 -2.187 -0.004", "Cu 0.000 4.373 -0.004", "Cu 3.787 -2.187 -0.004", "Cu 1.266 -3.664 2.095", "Cu -2.540 2.928 2.095", "Cu 1.265 -3.664 -2.099", "Cu -2.540 2.927 -2.099", "Cu -1.267 -0.732 -4.186", "Cu 0.000 1.463 -4.186", "Cu 1.267 -0.732 -4.186"], "at_the_reference": ["Te 0.000 0.000 0.000", "Cu 1.309 2.268 0.000", "Cu 2.618 0.000 0.000", "Cu -1.309 -2.268 0.000", "Cu 1.309 -2.268 0.000", "Cu -2.618 0.000 0.000", "Cu -1.309 2.268 0.000", "Cu 1.312 0.757 -2.172", "Cu -1.312 -0.757 2.172", "Cu 1.312 -0.757 2.172", "Cu 0.000 -1.515 -2.172", "Cu 0.000 1.515 2.172", "Cu -1.312 0.757 -2.172", "Cu 2.538 1.465 2.100", "Cu -2.538 -1.465 -2.100", "Cu 0.000 -2.931 2.100", "Cu 2.538 -1.465 -2.100", "Cu -2.538 1.465 2.100", "Cu 0.000 2.931 -2.100", "Cu 3.793 2.190 0.000", "Cu 0.000 4.379 0.000", "Cu 3.793 -2.190 0.000", "Cu 2.539 -2.927 2.090", "Cu 1.266 -3.662 -2.090", "Cu -1.266 3.662 2.090", "Cu -2.539 2.927 -2.090", "Cu 1.267 0.731 4.181", "Cu -1.267 -0.731 -4.181", "Cu 0.000 -1.463 4.181", "Cu 1.267 -0.731 -4.181"]}, "run_times": ["r²SCAN relaxation of the perfect crystal, in the DFT code (1 atoms): 12 s on 8 vCPUs (AMD EPYC).", "r²SCAN relaxation of a fault, with single points of it and of the perfect crystal, in the DFT code (11 atoms): 221 s on 16 vCPUs (AMD EPYC).", "a search of a guest's sites and forms on the learned potential PET-MAD (132 atoms): 53 s on 16 vCPUs (Intel Xeon).", "r²SCAN runs of the wide cell without a guest, in the DFT code, 2 runs (132 atoms): 78 to 160 s each on 16 vCPUs (AMD EPYC).", "r²SCAN relaxation and single point of a guest at one site, in the DFT code, 5 runs (132 atoms): 624 to 1,236 s each on 16 vCPUs (AMD EPYC).", "PBEsol search for the perfect crystal's volume, in the DFT code (1 atoms): 4 s on 8 vCPUs (AMD EPYC).", "PBEsol single points on r²SCAN's structures, in the DFT code, 3 runs (132 atoms): 239 to 670 s each on 16 vCPUs (AMD EPYC).", "RPBE search for the perfect crystal's volume, in the DFT code (1 atoms): 6 s on 8 vCPUs (AMD EPYC).", "RPBE single points on r²SCAN's structures, in the DFT code, 3 runs (132 atoms): 213 to 448 s each on 16 vCPUs (AMD EPYC)."]}